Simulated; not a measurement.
{"molecule": "BMe2(CH2SiMe3)", "what": "The cross section and rate for the ionisation of dimethyl(trimethylsilylmethyl)borane by electrons, with its polarisability, in the gas", "formula": "C6H17BSi", "ligands": {"Me": "methyl", "CH2SiMe3": "trimethylsilylmethyl"}, "about": "Each species is calculated as one molecule in vacuum, in its lowest form found. Molecules are chosen to fill series, and some have never been made.", "series": ["The ions of MMe2(CH2SiMe3), in the gas", "The ions of BMe2X, in the gas"], "method": {"structure": "The lowest form found of the neutral, a singlet, from starts that the learned potential OrbMol-v2 proposed. It was relaxed in ωB97X-D3(BJ), in PySCF.", "cross_section": "The binary-encounter-Bethe (BEB) model of Kim and Rudd (Phys. Rev. A 50, 3954), a formula with no fitted constant, on the binding and kinetic energies of Hartree–Fock orbitals from PySCF 2.15.1. Those are in def2-TZVP. The level with the largest share (98%) of the orbital that ωB97X-D3(BJ)'s ion lacks is moved to ωB97M-V's vertical ionisation energy, as is any that lies above that, and the others keep Hartree–Fock's energies, which are often too deep. The rates depend strongly on those levels, so they're rougher than the peak. It's the total over all the ions that a collision gives, but leaves out excitation followed by autoionisation. Orbitals of like energies are listed together. Atoms beyond Ne have that basis uncontracted, and SBKJC core potentials, after Huo and Kim (Chem. Phys. Lett. 319, 576). Ionisation from those cores is left out.", "on_G₀W₀'s_levels": "The same sum, on ωB97X-D3(BJ)'s orbitals in that basis, with their binding energies from PySCF's G₀W₀ (density-fitted, by analytic continuation), and with no level moved. Each estimates a band of the photoelectron spectrum, without spin–orbit coupling, though beyond about 20 eV a real band often breaks up into satellites. Levels that DFT puts deeper than 40 eV only keep DFT's energies, and are marked so. A level's make-up is Löwdin's, in the free atoms' orbitals.", "dipole_and_polarisability": "ωB97M-V without its VV10 term, in PySCF, with all electrons in x2c-TZVPPall and diffuse functions. The polarisability is the electronic part alone, from the dipole in small static fields."}, "checks_against_measurements": ["On 13 measured peak cross sections of main-group molecules (etchants, CO2 and halides of Si, Ga, Ge and Sn), BEB on Hartree–Fock's levels is off by a mean of 1.54 Å² (20.6%), and it misses the limits that were set beforehand (20% in values, 50% in their differences, and 85% of those with the right sign). Its mean signed error is -9.8%, and its largest is 3.71 Å². Its differences between related molecules are 38% off, and 10 of the 11 that are clearly not zero have the right sign. On those 13, BEB on G₀W₀'s levels is off by 22.7%, and misses the limits too. On 7 more (alcohols, oxides of nitrogen and C2H2), which are too few to judge, the two are off by 12.5% and 20.6%, or 16.1% and 19.5% with a rough value for SiMe4.", "The rates, and the cross sections away from the peak, aren't checked.", "On 240 measured photoelectron bands up to 20 eV, of 50 small closed-shell molecules with no metal (matched in order), G₀W₀ is off by a mean of 0.24 eV (1.6%) and at most 1.0 eV, which passes the limit of 3% that was set beforehand. On 58 measured first bands of closed shells, many with heavy atoms, G₀W₀ is off by a mean of 0.15 eV (1.3%) and at most 0.5 eV, which passes the limit of 3% that was set beforehand. Radicals' aren't checked.", "On 16 measured polarisabilities (of hydrides, halides, three metallocenes and OsO4), ωB97M-V is off by a mean of 0.31 Å³ (3.6%), which passes the limit of 6% that was set beforehand, as do its trends. It had no case like this one, so this counts as unchecked."], "vertical_ionisation_energy_eV": {"ωB97M-V": 9.88, "PBE0-D3(BJ)": 9.56, "r²SCAN-D4": 9.31, "B2GP-PLYP-D3(BJ)": 9.85, "CCSD(T)": 9.99}, "Hartree–Fock_orbitals_[binding_eV,kinetic_eV,electrons]": [[11.0, 30.6, 2, "moved to the ionisation energy"], [11.5, 29.1, 4], [11.8, 32.2, 2], [12.5, 29.7, 2], [13.9, 27.0, 4], [14.4, 26.2, 6], [14.9, 24.5, 4], [15.3, 24.1, 4], [15.7, 22.8, 4], [16.6, 28.3, 2], [16.9, 22.4, 2], [24.8, 33.3, 8], [26.0, 30.9, 2], [26.8, 28.5, 2], [206.2, 296.6, 2], [304.5, 435.9, 12]], "BEB_cross_section_Å²": {"10 eV": 0.0159, "12 eV": 0.404, "15 eV": 2.12, "20 eV": 7.43, "30 eV": 15.0, "50 eV": 21.1, "70 eV": 22.2, "100 eV": 21.5, "200 eV": 16.7, "500 eV": 9.67, "1000 eV": 5.82}, "its_peak": {"eV": 72, "Å²": 22.2}, "BEB_rate_coefficient_for_Maxwellian_electrons_m³_per_s": {"kT = 2 eV": {"value": 3.5e-16, "with_the_methods'_highest_and_lowest_ionisation_energies": [3.4e-16, 4.1e-16]}, "kT = 3 eV": {"value": 3.4e-15, "with_the_methods'_highest_and_lowest_ionisation_energies": [3.3e-15, 3.7e-15]}, "kT = 5 eV": {"value": 2.5e-14, "with_the_methods'_highest_and_lowest_ionisation_energies": [2.5e-14, 2.6e-14]}, "kT = 10 eV": {"value": 1.5e-13, "with_the_methods'_highest_and_lowest_ionisation_energies": [1.5e-13, 1.5e-13]}}, "on_G₀W₀'s_levels": {"G₀W₀_levels_[binding_eV,kinetic_eV,electrons,make-up]": [[10.2, 31.8, 2, "68% C 2p"], [10.8, 29.9, 4, "68% C 2p"], [11.0, 32.4, 2, "64% C 2p"], [11.6, 30.2, 2, "63% C 2p"], [13.2, 27.7, 4, "57% C 2p, 40% H 1s"], [13.6, 26.8, 6, "59% C 2p, 38% H 1s"], [14.2, 24.9, 6, "59% C 2p, 34% H 1s"], [14.6, 23.7, 4, "58% C 2p, 30% H 1s"], [14.8, 23.1, 2, "59% C 2p, 30% H 1s"], [15.2, 29.6, 2, "60% C 2p"], [15.5, 21.6, 2, "59% C 2p, 21% Si 3s"], [21.6, 34.7, 4, "50% C 2s, 32% H 1s"], [22.0, 33.6, 4, "51% C 2s, 36% H 1s"], [22.8, 31.8, 2, "49% C 2s, 32% H 1s"], [23.2, 28.1, 2, "47% C 2s, 28% H 1s"], [185.8, 296.2, 2, "99% B 1s", "DFT's"], [278.6, 435.5, 12, "99% C 1s", "DFT's"]], "BEB_cross_section_Å²": {"12 eV": 0.653, "15 eV": 3.08, "20 eV": 9.2, "30 eV": 17.6, "50 eV": 23.8, "70 eV": 24.8, "100 eV": 23.8, "200 eV": 18.4, "500 eV": 10.5, "1000 eV": 6.32}, "its_peak": {"eV": 69, "Å²": 24.8}, "BEB_rate_coefficient_for_Maxwellian_electrons_m³_per_s": {"kT = 2 eV": 4.7e-16, "kT = 3 eV": 4.4e-15, "kT = 5 eV": 3.2e-14, "kT = 10 eV": 1.7e-13}, "agreement": "Its first level, at 10.21 eV, is 3% above ωB97M-V's vertical ionisation energy. Its peak is 12% above that on Hartree–Fock's levels, and its rate at kT = 3 eV is 31% above theirs."}, "in_ωB97M-V": {"dipole_moment_D": 0.37, "mean_polarisability_Å³": 17.1}, "atoms_in_ωB97X-D3(BJ)_Å": "B 0.000 0.000 0.000; C 1.012 -0.253 -1.188; H 0.522 -0.834 -1.989; H 1.842 -0.892 -0.836; H 1.446 0.655 -1.633; C -0.767 -1.237 0.614; H -0.213 -2.188 0.550; H -1.109 -1.087 1.650; H -1.681 -1.373 0.002; C 1.149 0.464 3.157; Si 1.101 1.810 1.854; C 0.695 3.448 2.668; C 2.778 1.930 1.027; C -0.232 1.427 0.573; H 0.167 0.343 3.643; H 1.428 -0.509 2.722; H 1.885 0.705 3.941; H -0.283 3.408 3.174; H 0.656 4.260 1.924; H 1.454 3.716 3.421; H 3.548 2.231 1.756; H 2.770 2.678 0.218; H 3.086 0.968 0.591; H -0.135 2.223 -0.184; H -1.192 1.535 1.105", "run_times": ["ωB97X-D3(BJ) relaxations of a neutral species, with its vibrations, and its single points in four functionals and with spin–orbit coupling, and its ions at that structure, its Hartree–Fock orbitals and its dipole in small fields, in PySCF (25 atoms): 993 s on 8 vCPUs (AMD EPYC).", "ωB97X-D3(BJ) single points of a neutral and its cation, with the neutral's Hartree–Fock orbitals and G0W0 levels, in PySCF (25 atoms): 187 s on 8 vCPUs (AMD EPYC)."]}